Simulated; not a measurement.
{"formula": "Cs2LiCu3F12", "space_group": "R-3m", "property": "relaxed structure and formation energy", "method": {"name": "r²SCAN", "program": "dft", "known_error": "On oxides and halides in our tests, it missed measured formation enthalpies by 0.07 eV per atom and volumes by 1% on average. Its competing phases and elements may have used any of our builds. Put on one zero, their energies agreed within 0.13 meV per atom in nine of ten, but about one magnetic run in fifty ended in another state."}, "notes": ["A learned potential took the relaxation's first steps, and DFT finished it. No distortion of lower symmetry was looked for, except any that an order of spins or orbitals brings, so the crystal may be unstable against one.", "The hull is built from a list of measured and predicted phases of these elements, in the same method. Most of those were relaxed by a learned potential and then loosely by DFT, which in a few left the potential's cell as it was.", "In our tests the cohesive energies of 22 transition metals missed by 0.4 eV per atom on average, and a compound carries its elements' errors in proportion.", "A label such as F1 counts that element's sites, in the structure's order.", "The formation energy is relative to bcc Cs, bcc Li, fcc Cu and F₂ molecules.", "Our list of phases has no other structure of this formula, so none was compared.", "Its gap is called direct or indirect in the zone of the magnetic cell, which is twice as large as the crystal's primitive cell and folds its bands.", "r²SCAN can choose the wrong magnetic order, or give one to a crystal that really has none."], "caution": "Some of these results are doubtful; see the notes after them.", "values": {"formation_energy_eV_per_atom": -2.218, "energy_above_hull_meV_per_atom": 0, "cohesive_energy_eV_per_atom": 3.62, "band_gap_eV": 0.97, "gap_is_direct": false, "least_direct_gap_eV": 1.0, "density_g_per_cm3": 4.43, "volume_Å3_per_atom": 14.41, "magnetic_order": "antiferromagnetic", "kind_of_order_is_decided_in_this_method": true, "net_moment_μB_per_formula_unit": 0.0, "dimensions_of_bonding": 3, "is_polar": false, "nearest_neighbours_Å": {"Cu–F": 1.84, "Li–F": 2.03, "Cs–F": 3.03}, "neighbours": {"Cs": "18 F (6 at 3.03 to 3.18 and 12 at 3.62 to 3.64 Å)", "Li": "6 F at 2.03 Å [LiF₆ octahedron]", "Cu": "6 F (2 at 1.84 and 4 at 1.90 Å) [CuF₆ octahedron, angles 87 to 93°]", "F1": "2 Cu at 1.90 Å (140° apart) and 1 Cs at 3.18 Å", "F2": "1 Cu at 1.84 Å, 1 Li at 2.03 Å and 3 Cs (1 at 3.03 and 2 at 3.62 Å)"}, "shortest_distances_of_other_pairs_Å": {"Cu–Cu": 3.57, "Li–Cu": 3.59}, "lowest_mixture_of_other_formulas": [{"formula": "CsCuF4", "space_group": "P4/mmm", "share_of_atoms": 0.667, "formation_energy_eV_per_atom": -2.202, "structure_is_from": "our own calculations"}, {"formula": "LiCuF4", "space_group": "P2_1/c", "share_of_atoms": 0.333, "formation_energy_eV_per_atom": -2.191, "structure_is_from": "the Materials Project"}], "energy_above_that_mixture_meV_per_atom": -20}, "structure": {"cell": {"a": 7.146, "c": 17.593}, "sites": [["Cs", "6c", 0, 0, 0.3715], ["Li", "3a", 0, 0, 0], ["Cu", "9d", 0.5, 0, 0.5], ["F", "18h", 0.1288, 0.8712, 0.1858], ["F", "18h", 0.1361, 0.8639, 0.9359]], "relaxed_in": "r²SCAN", "before_relaxation": {"source": "a calculated one from the Alexandria database", "space_group": "R-3m", "cell": {"a": 7.422, "c": 17.198}, "sites": [["Cs", "6c", 0, 0, 0.3749], ["Li", "3a", 0, 0, 0], ["Cu", "9d", 0.5, 0, 0.5], ["F", "18h", 0.1265, 0.8735, 0.1838], ["F", "18h", 0.1385, 0.8615, 0.9379]]}}, "notes_on_the_results": {"notes": ["Through its 6 F, Li shares corners with 6 Cu. Through its 6 F, Cu shares corners with 2 Li and 4 Cu (Cu–F–Cu 140°). That count leaves out Cs.", "In rougher runs, whose k-points may differ, another magnetic order lies only 0.8 meV per Cu above the one that is given, and has a gap in r²SCAN that is about 0.4 eV narrower.", "A non-collinear magnetic order, of which none was calculated, is likely to be lower.", "In its magnetic order, a distortion shifts atoms by up to 0.05 Å, which is averaged out in the structure that is given.", "Without a U, the gap in r²SCAN of a compound with moments on an open d shell can be several times too narrow."]}, "run_times": {"relaxation_and_ground_state": ["The learned potential PET-MAD, first guess at the structure, which DFT may not use (18 atoms): 12 s on 4 vCPUs (Intel Xeon).", "r²SCAN single point, 3 runs (18 atoms): from 9 s (4×4×4 k-mesh, light settings) to 17 s (4×4×4 k-mesh, spin-polarised, light settings) on 4 vCPUs, summing to 36 s.", "r²SCAN single point, 11 runs (spin-polarised): from 6 s (36 atoms, 32 k-points, light settings) to 66 s (36 atoms, 108 k-points) on 16 vCPUs, summing to 4.2 min.", "r²SCAN relaxation, 3 runs (spin-polarised): from 11 s (18 atoms, 4×4×4 k-mesh, 5 steps) to 55 s (36 atoms, 32 k-points, 5 steps) on 16 vCPUs, summing to 97 s.", "r²SCAN single point with band energies, 3 runs (36 atoms, 108 k-points, spin-polarised): from 81 s (bands at 58 k-points) to 4.2 min (bands at 98 k-points) on 16 vCPUs, summing to 7.0 min.", "Together these used 3.5 vCPU-hours."]}}